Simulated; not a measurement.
{"formula": "SrAg2GeTe4", "space_group": "I222", "property": "plasma frequency and Fermi velocity", "method": {"name": "r²SCAN+rVV10", "program": "The DFT code and BoltzTraP2 26.3.1", "known_error": "In our tests on 28 metals, its plasma frequencies missed the measured ones by 13% in the median and were mostly too high, most of all in the magnets Fe and FeSn, at 1.7 and 2.6 times the measured."}, "notes": ["BoltzTraP2 interpolated the bands from 16601 irreducible k-points. The sums over the Fermi surface are at 300 K, without spin–orbit coupling. The plasma frequency is Drude's, unscreened. All electrons are taken to have one mean free path λ, which isn't calculated. Correlations that make electrons heavier are left out.", "The remaining notes are on the crystal's structure and ground state.", "r²SCAN+rVV10 puts Cu's and Ag's filled d levels too high, so such a compound's gap is typically 0.6 to 1.1 eV too narrow, and can close."], "caution": "Some of these results are doubtful; see the notes after them.", "values": {"plasma_frequency_eV": 0.94, "rms_fermi_velocity_1e5_m_per_s": 4.35, "resistivity_times_mean_free_path_1e-16_ohm_m2": 261, "lowest_plasma_frequency_eV": 0.74, "highest_plasma_frequency_eV": 1.1, "resistivity_times_mean_free_path_along_best_axis_1e-16_ohm_m2": 206, "resistivity_times_mean_free_path_along_worst_axis_1e-16_ohm_m2": 341}, "structure": {"cell": {"a": 7.548, "b": 7.662, "c": 8.424}, "sites": [["Ag", "4i", 0, 0, 0.3252], ["Sr", "2b", 0.5, 0, 0], ["Ge", "2d", 0, 0.5, 0], ["Te", "8k", 0.1995, 0.2999, 0.8268]], "relaxed_in": "r²SCAN+rVV10", "starting_structure": "a calculated one, made by putting other elements into a structure from the Materials Project or the Crystallography Open Database and relaxing it with the learned potential PET-OMat"}, "ground_state": {"method": "r²SCAN+rVV10", "program": "dft", "energy_above_hull_meV_per_atom": 27, "magnetic_order": "none"}, "notes_on_the_results": {"notes": ["The plasma frequency is 1.10 eV along a, 0.94 along b and 0.74 along c, with a root mean square of 0.94. On their own k-mesh, these sums have 0.054 states per eV and atom at the Fermi level.", "The resistivity times λ is 206 × 10⁻¹⁶ Ω m² along a, 269 along b and 341 along c, with a harmonic mean of 261.", "In this method it has few carriers, whose number rests on a slight overlap of the bands, so these figures are only rough."]}, "run_times": {"this_property": ["r²SCAN+rVV10 single point with band energies, 27 runs (8 atoms, 192 k-points): from 11 s (bands at 58 k-points) to 1.8 min (bands at 1,600 k-points) on 16 vCPUs (AMD EPYC), summing to 32 min.", "BoltzTraP2, band interpolation and Boltzmann transport, 5 runs (8 atoms, 2 bands): from 3 s (58 irreducible k-points) to 50 s (2,744 irreducible k-points) on 4 vCPUs (AMD EPYC), summing to 66 s.", "BoltzTraP2, band interpolation and Boltzmann transport, 2 runs (8 atoms, 2 bands): 3.3 min (8,000 irreducible k-points) and 24 min (16,601 irreducible k-points) on 32 vCPUs.", "Together these used 23 vCPU-hours."]}}